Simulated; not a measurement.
{"formula": "ScAl3N4", "space_group": "Cm", "property": "point defect", "of": {"defect": "Si on Al's site", "site": ["Al", "2a", 0.4946, 0, 0.4882]}, "method": {"name": "DD-RSH-CAM supercell at one k-point, with the atoms held where r²SCAN left them after a search in PBEsol, and corrected for its size", "program": "VASP 6.6.1, with our DFT code for the band gap and the permittivities, and pydefect 0.10.1 for the correction", "known_error": "Seventeen donors' levels were 0.19 eV from measured ones on average, but the six deeper than 0.1 eV were 0.4 off and the worst 1.7."}, "notes": ["VASP then ran DD-RSH-CAM on four of the defect's structures and on the perfect cell, with the atoms held. Those are the states that were stable in r²SCAN or might become so, and the hybrid hasn't tested any other charge. The valence-band top is the perfect cell's highest level, moved by r²SCAN's step from its k-point to the true top, and the gap of 5.6 eV is DD-RSH-CAM's by our DFT code. DD-RSH-CAM's share of exact exchange falls from 100% at short range to 21% at long range, which is the inverse of the crystal's electronic permittivity, and is half way between at 0.3 Å.", "Only the nearest neighbours are listed, so longer bonds may be left out.", "The remaining notes are on the crystal's structure and ground state.", "The gap in r²SCAN is typically 20 to 30% too narrow, by our tests."], "values": {"host_band_gap_eV": 5.64, "stable_charges": [1, 0], "further_charges_may_be_stable": true, "transition_levels": [{"charges": "+1/0", "above_valence_band_eV": 5.14, "below_conduction_band_eV": 0.5}]}, "structure": {"cell": {"a": 11.564, "b": 3.205, "c": 5.596, "beta": 118.94}, "sites": [["Sc", "2a", 0, 0, 0], ["Al", "2a", 0.2402, 0, 0.8994], ["Al", "2a", 0.4946, 0, 0.4882], ["Al", "2a", 0.7479, 0, 0.4151], ["N", "2a", 0.052, 0, 0.6956], ["N", "2a", 0.3007, 0, 0.2941], ["N", "2a", 0.5628, 0, 0.2479], ["N", "2a", 0.7946, 0, 0.7943]], "relaxed_in": "r²SCAN", "starting_structure": "an ordered model of a disordered alloy, made by putting other elements into a structure from the Materials Project or the Crystallography Open Database and relaxing it with the learned potential PET-OMat"}, "ground_state": {"method": "r²SCAN", "program": "our DFT code", "energy_above_hull_meV_per_atom": 157, "magnetic_order": "none"}, "notes_on_the_results": {"notes": ["Charges from +1 to −1 were calculated, in a supercell of 72 atoms whose images lie 9.6 Å apart. There, at one mean-value k-point, away from Γ, VASP relaxed eleven defect structures with PBEsol, and then, with r²SCAN, the best at each charge that the defect held. A relaxation stops, often at its first step in the second functional, once it is predicted to gain under 4 meV more in the first or 8 meV in the second, and that gain is counted. One that runs out of steps may have up to 50 meV left. The size correction (after Kumagai and Oba) uses a static permittivity of 9.0 to 10.9 by axis. Of three sites it is on the one that is lowest at a charge of +1, by 0.21 and 0.23 eV in PBEsol. Its other charges were started only there, and on another site its levels may differ.", "As the Fermi level rises through the gap, the defect's charge goes from +1 to 0. (+1/0) lies 5.14 eV above the valence-band top and 0.50 eV below the conduction-band bottom. No negative state was found to be stable in the gap (but no starting structure put a second electron into the first one's distortion).", "Counting from the valence-band top, the study from r²SCAN's energies, in HSE06's gap of 5.0 eV, has (+1/0) at 4.26 eV. That puts (+1/0) 0.77 eV below HSE06's conduction-band bottom. That study's energy at a charge of 0 isn't plain r²SCAN's, whose self-interaction tends to spread a carrier. The trapped electron's energy is taken from its orbital, as calculated in the same structure without that carrier. Not all of that study's levels are settled.", "At a charge of +1, it has 4 N at 1.74 to 1.82 Å, where Al had 4 N at 1.86 to 1.96 Å. At a charge of 0, with one unpaired electron and 64% of the atoms' spin on two Sc, it has 4 N at 1.74 to 1.83 Å, where Al had 4 N at 1.86 to 1.96 Å.", "With self-interaction taken out, the study in r²SCAN traps an electron 0.77 eV from the conduction-band bottom, at a charge of 0. Methods can differ by half an eV or more on such a carrier, even on one structure."]}, "run_times": {"this_property": ["Our DFT code, r²SCAN DFPT permittivity and Born charges with their ground state (8 atoms, 96 k-points, further k-points of its own for the field's response): 5 s on 16 vCPUs (AMD EPYC).", "Our DFT code, RPA@r²SCAN dielectric matrix at one q-point with its ground state (8 atoms, 6 k-points, 815 empty bands, 150 eV screening cutoff): 10 s on 4 vCPUs (AMD EPYC).", "Our DFT code, DD-RSH-CAM single point (8 atoms, 72 k-points): 18 s on 16 vCPUs (AMD EPYC).", "Our DFT code, DD-RSH-CAM's screened stand-in single point with band energies (8 atoms, 72 k-points, bands at 6 k-points): 22 s on 16 vCPUs (Intel Xeon).", "Our DFT code, r²SCAN single point (8 atoms, 96 k-points): 5 s on 4 vCPUs (AMD EPYC).", "Our DFT code, HSE06 single point with band energies (8 atoms, 72 k-points, bands at 6 k-points): 33 s on 16 vCPUs (AMD EPYC).", "Our DFT code, r²SCAN single point with band energies (8 atoms, 225 k-points, bands at 4 k-points): 9 s on 4 vCPUs (AMD EPYC).", "Our DFT code, r²SCAN DFPT Γ-point phonons, permittivity and Born charges with their ground state (8 atoms, 96 k-points, further k-points of its own for the field's response): 12 s on 16 vCPUs (AMD EPYC).", "pydefect, finite-size charge corrections, 16 runs: 2 to 3 s each on 4 vCPUs, summing to 37 s.", "Its runs, timed or not, include those on the perfect crystal, and the semilocal search for the defect's structures."]}}